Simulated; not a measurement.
{"formula": "BaCaAg2P2", "space_group": "P-3m1", "property": "refractive index and optical absorption", "method": {"name": "r²SCAN by independent particles, moved to HSE06's gap, without excitons, local fields, phonons or spin–orbit coupling", "program": "dft", "known_error": "In our tests on 54 crystals with direct gaps over 1.2 eV, it missed the refractive index measured below the gap by 3% on average, while Abbe numbers were about a quarter too high, and absorption near the edge was often only half the measured."}, "notes": ["The onsets share the error of HSE06's gap. In our tests on 80 compounds of Cu or Ag, HSE06 missed the measured gap by 0.35 eV on average, and was usually too narrow."], "caution": "Some of these results are doubtful; see the notes after them.", "structure": {"cell": {"a": 4.416, "c": 8.282}, "sites": [["Ba", "1a", 0, 0, 0], ["Ca", "1b", 0, 0, 0.5], ["Ag", "2d", "1/3", "2/3", 0.2839], ["P", "2d", "1/3", "2/3", 0.7288]], "relaxed_in": "r²SCAN", "starting_structure": "a calculated one from the Alexandria database"}, "values": {"refractive_index_at_long_wavelengths": 3.3, "electronic_permittivity": 10.9, "refractive_index_at_589_nm": 3.99, "refractive_index_at_589_nm_by_polarisation": {"across c": 4.11, "along c": 3.73}, "birefringence_at_long_wavelengths": 0.374, "birefringence_at_589_nm": 0.377, "abbe_number": null, "onset_of_direct_absorption_at_1_per_μm_eV": 1.07, "onset_above_band_gap_eV": 0.51, "onset_of_direct_absorption_at_10_per_μm_eV": 1.87, "direct_absorption_at_589_nm_per_μm": 16, "efficiency_of_an_ideal_solar_cell_0.5_μm_thick_by_direct_absorption_percent": 11.6}, "ground_state": {"method": "r²SCAN", "program": "dft", "energy_above_hull_meV_per_atom": 11, "magnetic_order": "none"}, "notes_on_the_results": {"notes": ["Every transition is moved up by 0.30 eV, which makes the least direct gap 1.02 eV, as in HSE06. The band gap in HSE06 is 0.56 eV, and without phonons nothing is absorbed between the two.", "The transition across r²SCAN's least direct gap, at Γ, is allowed: its Kane energy 2|p|²/m is 6.44 eV, as a mean over polarisations (9.7 across c and 0.00 along c). That is summed over the 2 transitions within about 0.03 eV of the lowest.", "Some polarisation reaches 1 per μm at 1.05 eV, and at 1.80 eV all of them do, a spread of 0.75 eV. By axis, it is first reached at 1.05 eV across c and 1.80 eV along c.", "Up to 8 eV, the mean ε₂, smoothed, has a peak of 16 at 2.8 eV.", "Light of 589 nm lies above the direct gap, so the index there is the real part of a complex one, which we haven't tested and which can change fast with the wavelength. The mean index rises by 0.2233 from 656 to 486 nm, for an Abbe number of 13.4, which doesn't count, since the crystal absorbs at or near those wavelengths.", "Sunlight (AM1.5G) offers 64.4 mA/cm² above the band gap of 0.56 eV, of which a film 500 nm thick on a mirror, with no reflection at its front, absorbs 44.1 by direct transitions. With only the radiative loss of a perfect absorber with that gap, a film's efficiency would be 11.6%. With so indirect a gap a real film also absorbs with a phonon's help, as silicon does, and could be far more efficient.", "The remaining notes are on the crystal's structure and ground state.", "In r²SCAN, a gap as narrow as this crystal's is often half the real one, or less."]}, "run_times": {"this_property": ["HSE06 single point with band energies (6 atoms, 144 k-points, bands at 1 k-point): 18 s on 16 vCPUs (AMD EPYC).", "r²SCAN single point with independent-particle optics, 2 runs (6 atoms, 288 k-points): 11 s (1 k-point for the optics, 20 empty bands) and 1.9 min (37 empty bands) on 4 vCPUs (AMD EPYC).", "Together these used 13 vCPU-minutes."]}}